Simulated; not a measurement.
{"subject": "Diffusion of one Mg adatom on Ag(111)", "series": ["Adatoms on Ag(111), in which the adatom changes", "Mg adatoms on metals' close-packed faces, in which the substrate's metal changes"], "substrate": "The cell has Ag₆₄ and one adatom, in 11.53 × 11.53 Å at 60°, and is 22.6 Å high. It was cut from the fcc crystal (a = 4.077 Å in r²SCAN+rVV10), with close-packed rows along x, and its lowest 32 atoms are held. The clean slab was relaxed in each semilocal method, also from one random shake, which found nothing lower by over 0.02 eV. No other reconstruction was tried, whatever the real face does.", "method": {"r²SCAN+rVV10": "Plane-wave PAW in the DFT code, with a cutoff of 450 eV (the middle of a smooth one), 3 × 3 k-points centred on Γ, Gaussian smearing of 0.15 eV extrapolated to zero, and a dipole correction. Sites and saddles were run without spin, unless a test of each found a lower magnetic state. Each site and saddle is converged to 0.03 eV/Å on DFT's own forces, and each saddle's DFT curvature along its path is negative or nearly zero, unless a doubt says otherwise. Forces had an SCF tolerance of 1e-6 eV an atom, which is looser than the default. Each energy had the default, and the program's search for lower electronic states.", "PBEsol": "Converged in the same way at its own lattice constant (-0.6%), with a cutoff of 420 eV. Its points began at r²SCAN+rVV10's, and it had no search of its own for other sites or paths.", "RPBE": "Converged in the same way at its own lattice constant (+3.3%), with a cutoff of 420 eV. Its points began at r²SCAN+rVV10's, and it had no search of its own for other sites or paths.", "search": "The learned potential PET-MAD-S v1.6.0, corrected to this case's 10 r²SCAN+rVV10 points, proposed the structures. From 6 unlike places it found 2 sites and traced 1 path between sites, and 4 exchanges with one surface atom, of which DFT followed the lowest if it came within about 0.6 eV of the hops. Every energy here is DFT's, but which sites a saddle joins, and the stability of each point in other directions, rest on that corrected potential. An exchange that DFT didn't follow can still end far below the adatom's lowest site.", "left_out": "The energies have no zero-point or thermal part, and no spin–orbit coupling. The cell is neutral, and the surface has no defects but those named."}, "known_errors": ["Against 87 measured barriers on flat faces, mostly of metals, r²SCAN+rVV10's median error is 26% (0.08 eV), more often too high than too low, which misses our mark of 20%. Between cases that share an adatom or a substrate and differ by over 0.1 eV, it has the right order in 169 of 186 pairs, with a mean error of 47% of the mean difference. The measurements have errors too, and those of different laboratories sometimes differ severalfold. On the 67 that all three have, the median errors are 25% in r²SCAN+rVV10, 26% in PBEsol and 19% in RPBE.", "Against 26 measured adsorption energies of metal atoms, nearly all on metals, r²SCAN+rVV10's median error is 26% (0.53 eV; always guessing the measured median gives 15%), and it binds too strongly in 21. That misses our mark of 10%.", "A harder search from other starts, begun on another potential, was made for 24 random cases of this sort. It changed none of 31 barriers by over 0.03 eV, and 2 more had a value in only one of the searches. Rearranged structures are only met by chance, and it met one over 0.1 eV below the usual search's lowest in 1 of those cases. In one its lowest site was 1.6 eV (20%) higher.", "In 15 random cases on flat metals, two more layers with a finer k-mesh and more vacuum changed barriers by a mean of 0.01 eV (2% of their mean size) and at most 0.03 eV, and adsorption energies by a mean of 0.04 eV (1% or less of their mean size) and at most 0.14 eV. In 1 case the larger cell gave no barrier. In one more the two cells' lowest sites were unlike structures, 2.8 eV apart.", "In 11 random cases on flat metals, a wider cell changed barriers by a mean of 0.01 eV (3% of their mean size) and at most 0.07 eV, and adsorption energies by a mean of 0.04 eV (1% of their mean size) and at most 0.11 eV. In one more the two cells' lowest sites were unlike structures, 1.1 eV apart."], "meanings": "An adsorption energy is from the clean slab and the free atom, and is negative where the atom binds. A barrier for hopping is the highest saddle on the lowest route that was found from the adatom's lowest site to a copy of it, less that site's energy. A structure counts as rearranged, and not as a site, if an atom of the slab has left its place, or if the adatom lies over 2 Å below where it would touch the slab from above (by covalent radii).", "energies_eV": {"barrier for hopping, in the easiest direction": {"r²SCAN+rVV10": 0.039, "PBEsol": 0.042, "RPBE": 0.032}, "adsorption energy": {"r²SCAN+rVV10": -1.534, "PBEsol": -1.622, "RPBE": -0.894}}, "agreement_between_methods": ["The barrier for hopping spans 0.010 eV among these 3 methods, or 27% of their mean size.", "The adsorption energy spans 0.728 eV among these 3 methods, or 54% of their mean size.", "They agree on the sign of each energy that more than one of them gives."], "rates_per_second": {"about": "At 25, 100, 250 and 400 °C, for crossing one copy of that saddle from the site that its barrier counts from, by transition-state theory with no tunnelling or recrossing. Every method takes r²SCAN+rVV10's prefactors, which treat the adatom alone, on a held slab, as a quantum harmonic oscillator. The prefactors haven't been checked against measurements, and an error of 0.1 eV in a barrier changes a rate 49-fold at 25 °C and 5.6-fold at 400 °C.", "hopping, in the easiest direction": {"prefactor": "2.0e12, 2.0e12, 2.0e12, 2.0e12 (from vibrations of 2.8, 2.8 and 6.1 THz at the site, and 3.8 and 6.2 THz across the saddle)", "note": "The barrier is under 3 kT from 25 °C in r²SCAN+rVV10, PBEsol and RPBE. The motion is then no longer by separate hops, and the rate is only a scale.", "r²SCAN+rVV10": "4.4e11, 6.0e11, 8.5e11, 1.0e12", "PBEsol": "3.9e11, 5.4e11, 7.9e11, 9.7e11", "RPBE": "5.8e11, 7.4e11, 9.9e11, 1.2e12", "fastest_over_slowest": "1.5, 1.4, 1.2, 1.2"}}, "routes_in_r²SCAN+rVV10": {"barrier for hopping, in the easiest direction": "Routes of this height span the whole plane. On the corrected potential one of them has 2 moves, of 1.7 and 1.7 Å, and advances by (-2.9, 0.0) Å."}, "sites_and_saddles_in_r²SCAN+rVV10": {"lowest site": {"place": "an fcc hollow (above no atom of the second layer)", "nearest_neighbours_A": "3 Ag at 2.71", "height_over_the_clean_slab's_outermost_atom_A": 2.08, "most_displaced_atom_of_the_slab": "Ag, by 0.04 Å", "adatom's_Bader_charge_e": 0.98, "adatom's_Hirshfeld_moment_muB": 0.0, "change_in_the_work_function_eV": -0.68, "atoms_around_the_adatom_A": "Mg 0.00 0.00 0.00; Ag 0.00 1.69 -2.11; Ag -1.46 -0.85 -2.11; Ag 1.47 -0.85 -2.11; Ag -2.87 1.66 -2.07; Ag 2.88 1.66 -2.07; Ag 0.00 -3.32 -2.07"}, "saddle of the hop": {"energy_over_the_lowest_site_eV": 0.039, "place": "a bridge", "nearest_neighbours_A": "2 Ag at 2.63", "height_over_the_clean_slab's_outermost_atom_A": 2.08, "most_displaced_atom_of_the_slab": "Ag, by 0.10 Å", "adatom's_Bader_charge_e": 0.96, "adatom's_Hirshfeld_moment_muB": 0.0, "change_in_the_work_function_eV": -0.68, "adatom's_rough_share_of_the_motion_along_the_path": 0.99, "atoms_around_the_adatom_A": "Mg 0.00 0.00 0.00; Ag 0.76 1.30 -2.16; Ag -0.75 -1.31 -2.15; Ag -2.11 1.22 -2.03; Ag 2.13 -1.23 -2.03; Ag -0.71 3.75 -2.09; Ag -3.61 -1.26 -2.09; Ag 3.62 1.24 -2.08; Ag 0.73 -3.76 -2.09"}, "other site 1": {"energy_over_the_lowest_site_eV": 0.003, "place": "an hcp hollow (above an atom of the second layer)", "nearest_neighbours_A": "3 Ag at 2.71", "height_over_the_clean_slab's_outermost_atom_A": 2.08, "most_displaced_atom_of_the_slab": "Ag, by 0.04 Å", "adatom's_Bader_charge_e": 0.98, "adatom's_Hirshfeld_moment_muB": 0.0, "change_in_the_work_function_eV": -0.68, "atoms_around_the_adatom_A": "Mg 0.00 0.00 0.00; Ag 0.00 -1.69 -2.11; Ag -1.47 0.85 -2.11; Ag 1.47 0.85 -2.11; Ag -2.88 -1.66 -2.08; Ag 2.88 -1.66 -2.07; Ag 0.00 3.32 -2.07"}}, "clean_surface": {"work_function_eV": {"r²SCAN+rVV10": 4.53, "PBEsol": 4.61, "RPBE": 4.25}, "top_layer's_d_band_centre_from_the_Fermi_level_eV": {"r²SCAN+rVV10": {"Ag": -4.45}}}, "free_atom": {"moment_muB": {"r²SCAN+rVV10": 0.0, "PBEsol": 0.0, "RPBE": 0.0}}, "run_times": ["r²SCAN+rVV10 relaxation of a bulk metal in the DFT code (1 atoms): 8 s on 8 vCPUs (AMD EPYC).", "r²SCAN+rVV10 relaxation of a clean slab (64 atoms): 305 s on 16 vCPUs (AMD EPYC).", "search for sites and paths on the learned potential PET-MAD-S v1.6.0 (65 atoms): 364 s on 8 vCPUs (AMD EPYC).", "r²SCAN+rVV10 single points that steer the search in the DFT code, 2 runs (65 atoms): 183 to 236 s each on 16 vCPUs (Intel Xeon).", "search for sites and paths on the learned potential PET-MAD-S v1.6.0, corrected to the DFT points so far, 2 runs (65 atoms): 184 to 221 s each on 8 vCPUs (AMD EPYC).", "r²SCAN+rVV10 points that settle a minimum, and its search for lower states, in the DFT code, 2 runs (65 atoms): 523 to 560 s each on 16 vCPUs (Intel Xeon).", "r²SCAN+rVV10 points that settle a saddle, and its search for lower states, in the DFT code (65 atoms): 596 s on 16 vCPUs (Intel Xeon).", "r²SCAN+rVV10 single point of a clean slab, with the search for lower states, in the DFT code (64 atoms): 282 s on 16 vCPUs (AMD EPYC).", "r²SCAN+rVV10 states of a free atom in the DFT code (1 atoms): 36 s on 8 vCPUs (AMD EPYC).", "r²SCAN+rVV10 single points for the adatom's vibrations in the DFT code, 2 runs (65 atoms): 290 to 365 s each on 16 vCPUs (AMD EPYC, AMD EPYC 9755).", "PBEsol relaxation of a bulk metal in the DFT code (1 atoms): 8 s on 8 vCPUs (AMD EPYC).", "PBEsol relaxation of a clean slab, 2 runs (64 atoms): 17 to 150 s each on 16 vCPUs (AMD EPYC).", "PBEsol single point of a clean slab, with the search for lower states, in the DFT code (64 atoms): 175 s on 16 vCPUs (AMD EPYC).", "PBEsol states of a free atom in the DFT code (1 atoms): 6 s on 8 vCPUs (AMD EPYC).", "PBEsol points that settle a minimum, and its search for lower states, in the DFT code, 2 runs (65 atoms): 222 to 353 s each on 16 vCPUs (AMD EPYC, Intel Xeon).", "PBEsol points that settle a saddle, and its search for lower states, in the DFT code (65 atoms): 651 s on 16 vCPUs (Intel Xeon).", "RPBE relaxation of a bulk metal in the DFT code (1 atoms): 8 s on 8 vCPUs (AMD EPYC).", "RPBE relaxation of a clean slab, 2 runs (64 atoms): 17 to 169 s each on 16 vCPUs (AMD EPYC).", "RPBE single point of a clean slab, with the search for lower states, in the DFT code (64 atoms): 179 s on 16 vCPUs (AMD EPYC).", "RPBE states of a free atom in the DFT code (1 atoms): 7 s on 8 vCPUs (AMD EPYC).", "RPBE points that settle a minimum, and its search for lower states, in the DFT code, 2 runs (65 atoms): 274 to 303 s each on 16 vCPUs (Intel Xeon).", "RPBE points that settle a saddle, and its search for lower states, in the DFT code (65 atoms): 433 s on 16 vCPUs (Intel Xeon)."]}